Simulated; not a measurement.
{"formula": "Ca2ZnRuO6", "space_group": "C2/m", "property": "dielectric response", "method": {"name": "PBEsol+U (U = 3.5 eV on Ru) perturbation theory, at 0 K", "program": "dft", "known_error": "In our tests of PBEsol on magnetic insulators, nearly all with a U, the electronic permittivity was typically 17% above the measured one (17 crystals, whose mean errors ran from 5 to 40%), and the static one typically 15% off, mostly too high, and at worst by about 43% (19, many measured at room temperature), but no tested crystal had a moment on a 4d or 5d metal."}, "notes": ["HSE06, or a U, can also open a gap in a crystal that is really a metal, and an insulator's response then doesn't apply to it.", "The remaining notes are on the crystal's structure and ground state.", "Without a U, r²SCAN can turn an insulating oxide or halide with moments into a metal.", "r²SCAN can give a metal moments that are too large, or that the real one lacks, and can choose the wrong order."], "caution": "Some of these results are doubtful; see the notes after them.", "values": {"static_permittivity": null, "electronic_permittivity": null, "ionic_permittivity": null, "refractive_index": null, "principal_refractive_indices": null, "birefringence": null, "reflectance_below_the_gap": null, "electronic_polarisability_Å3_per_formula_unit": null, "static_permittivity_tensor": null, "electronic_permittivity_tensor": null, "born_charges_e": null, "infrared_active_frequencies_cm-1": null, "permittivity_that_each_adds": null, "other_optical_frequencies_cm-1": null, "highest_polar_longitudinal_frequency_cm-1": null}, "structure": {"cell": {"a": 9.393, "b": 5.443, "c": 5.49, "beta": 125.05}, "sites": [["Ca", "4i", 0.2494, 0, 0.7319], ["Zn", "2a", 0, 0, 0], ["Ru", "2d", 0, 0.5, 0.5], ["O", "4i", 0.263, 0, 0.1643], ["O", "8j", 0.0555, 0.2551, 0.3159]], "relaxed_in": "r²SCAN", "starting_structure": "a calculated one from the Alexandria database"}, "ground_state": {"method": "r²SCAN", "program": "dft", "energy_above_hull_meV_per_atom": 45, "magnetic_order": "ferromagnetic"}, "notes_on_the_results": {"notes": ["No permittivity is given. In r²SCAN the gap is under 0.3 eV, so the crystal was relaxed again in PBEsol+U, with a U of 3.5 eV on Ru. These results are for that crystal, and the structure that is given is the one from which it began. The new cell is 0.9% smaller. In PBEsol+U the crystal has no gap, so it screens a steady field completely.", "The crystal has no gap in r²SCAN, and a separate run found one of 0.68 eV in HSE06.", "The remaining notes are on the crystal's structure and ground state.", "The ground state leaves out spin–orbit coupling, which is strong on Ru, and can change or remove the moments, and with them the order and any gap."]}, "run_times": {"this_property": ["PBEsol+U single point, 12 runs (10 atoms, spin-polarised): from 4 s (48 k-points, light settings) to 17 s (72 k-points) on 4 vCPUs (Intel Xeon), summing to 99 s.", "PBEsol+U single point (10 atoms, 9×9×9 k-mesh, spin-polarised): 29 s on 16 vCPUs (Intel Xeon).", "PBEsol+U search for the lowest filling of the orbitals, 2 runs (10 atoms, 3×3×3 k-mesh, spin-polarised, light settings): 4 to 47 s each on 4 vCPUs (Intel Xeon).", "PBEsol+U relaxation (10 atoms, 7×7×7 k-mesh, spin-polarised, 6 steps): 23 s on 16 vCPUs (Intel Xeon).", "PBEsol+U single point with band energies, 2 runs (10 atoms, 9×9×9 k-mesh, spin-polarised): 13 s (bands at 10 k-points) and 24 s (bands at 476 k-points) on 16 vCPUs (Intel Xeon).", "Together these used 34 vCPU-minutes."]}}